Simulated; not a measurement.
{"formula": "SrHfVO5", "space_group": "C2/c", "property": "orbital make-up of the electronic states", "method": {"name": "r²SCAN+U (U = 1 eV on V), with Löwdin's projections of the states", "program": "our DFT code", "known_error": "In our tests on eleven compounds of Cr to Ni, VASP's U, which acts on other orbitals than our DFT code's, gave the d states 1 to 9 points more of the valence edge, in one made the lowest empty state another band's, and moved the d states' centre up by up to 0.4 eV and the anion's p down by up to 0.6 in the five where those were compared, while another choice of orbitals often changes a share by 10 to 60% of itself."}, "notes": ["Our DFT code projects the states on free atoms' orbitals, made orthogonal by Löwdin's method, and our own script averages over energy, so counts and shares are approximate.", "A shell's centre is the mean energy of the middle 80% of its filled states, over all its element's atoms, and its marks are the means around their 10% and 90% points. Its count includes its share of the bonds, so a formally empty shell has one too.", "What a shell has below the lowest energy that is counted, as in the 2s bands of N, O and F, is left out, so its count can be short.", "Energies are from the valence-band top, and states are counted down to −12 eV. A shell may have gaps between its marks, so its centre is a mean and needn't be a level. Weight in a distant band can pull a mark far out, and the centre too.", "The U lowers the filled states of the shell that it acts on and raises the empty ones, so these figures depend on its size.", "The shares of the highest filled and the lowest empty state are means over any states that are degenerate with them. Those within 0.3 eV can differ, since a flatter band nearby can outweigh that state.", "The rest of the states lies in shells that aren't named, such as most elements' outer s, or in no orbital, as between the atoms. Most metals' empty p shells aren't projected on, so their neighbours' counts and shares take in part of that weight.", "The empty d shell of Sr is projected on for the shares, and not for the counts.", "The d shell of Sr is wide enough to take in part of the neighbours' states, so its weight in the filled states can be too high.", "These states are calculated without spin–orbit coupling, which would split Hf 5d.", "The remaining notes are on the crystal's structure and ground state.", "r²SCAN+U can choose the wrong magnetic order, or give one to a crystal that really has none.", "A U can give moments to a compound with one d electron that really has none, as it does the metal SrVO₃, and VO₂, whose ions really pair."], "caution": "The crystal's structure or ground state is in some doubt; see the notes after the results.", "structure": {"cell": {"a": 6.863, "b": 9.468, "c": 7.537, "beta": 112.28}, "sites": [["Sr", "4e", 0, 0.3279, 0.25], ["Hf", "4a", 0, 0, 0], ["V", "4e", 0, 0.6792, 0.25], ["O", "4e", 0, 0.0733, 0.25], ["O", "8f", 0.0953, 0.2053, 0.61], ["O", "8f", 0.1785, 0.4412, 0.915]], "relaxed_in": "r²SCAN+U (U = 1 eV on V)", "starting_structure": "a calculated one from the Alexandria database"}, "values": {"filled_shells": {"Hf 5d": {"electrons_per_atom": 1.7, "centre_eV": -5.18, "lower_mark_eV": -6.1, "upper_mark_eV": -3.4}, "V 3d": {"electrons_per_atom": 3.0, "centre_eV": -4.32, "lower_mark_eV": -6.1, "upper_mark_eV": -0.2}, "O 2p": {"electrons_per_atom": 5.0, "centre_eV": -4.34, "lower_mark_eV": -5.9, "upper_mark_eV": -2.8}}, "shares_within_0.3_eV_of_the_valence_band_top_percent": {"V 3d": 64, "O 2p": 30, "Hf 5d": 2, "Sr 4d": 1, "the rest": 3}, "shares_within_0.3_eV_of_the_conduction_band_bottom_percent": {"V 3d": 70, "O 2p": 19, "Hf 5d": 7, "Sr 4d": 1, "the rest": 3}, "shares_of_the_highest_filled_state_percent": {"V 3d": 61, "O 2p": 34, "Sr 4d": 3, "the rest": 2}, "shares_of_the_lowest_empty_state_percent": {"V 3d": 71, "O 2p": 14, "Hf 5d": 13, "Sr 4d": 1, "the rest": 1}, "other_spins_edge_below_the_valence_band_top_eV": 2.28, "other_spins_edge_above_the_conduction_band_bottom_eV": 0.76, "top_and_bottom_have_opposite_spins": false}, "ground_state": {"method": "r²SCAN+U", "program": "our DFT code", "energy_above_hull_meV_per_atom": 66, "magnetic_order": "ferromagnetic", "kind_of_order_is_decided_in_this_method": false}, "notes_on_the_results": {"notes": ["The remaining notes are on the crystal's structure and ground state.", "The magnetic order is undecided, since the lowest states are too close to rank with confidence.", "The gap depends on the order: in r²SCAN+U and on the same k-points, another state, with opposed spins and no net moment, has a gap that is 0.31 eV wider.", "The electrons with a U may settle in several states, and this is the lowest that a search found in this cell."]}, "run_times": {"this_property": ["Our DFT code, r²SCAN+U single point with density of states, 2 runs (16 atoms, 180 k-points, 968-point k-mesh for the density of states, spin-polarised): 1.7 min each on 16 vCPUs (AMD EPYC).", "Of these, the runs added for the analysis of the shells (methods run: r²SCAN+U) used 27 vCPU-minutes.", "Of these, the runs added for the analysis of the band edges (methods run: r²SCAN+U) used 27 vCPU-minutes.", "A calculation may also rest on runs that weren't added for it."]}}